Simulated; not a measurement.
{"formula": "SrSnO3", "space_group": "Pm-3m", "property": "Seebeck coefficient against doping and temperature", "of": {"carriers": "holes"}, "method": {"name": "Boltzmann equation at a constant relaxation time, on r²SCAN's bands with spin–orbit coupling", "program": "The DFT code and BoltzTraP2 26.3.1"}, "notes": ["BoltzTraP2 interpolated the bands from 98 k-points that symmetry leaves distinct, and misses further points near the edges by about 1 meV.", "Each mass is that of one parabolic band with as many holes and the same conductivity or Seebeck coefficient.", "While one sign of carrier conducts, the coefficient depends on how the relaxation time changes with energy, and not on its length. The second set of values has scattering in proportion to the density of states, which in doped crystals missed measurements by more, nearly always falling short, and sometimes had the wrong sign.", "Doping only moves the Fermi level in the static crystal's bands, which is crude at 10²¹ per cm³. Phonon drag and polarons are left out, and whether the crystal can be so doped or so heated isn't calculated.", "The remaining notes are on the crystal's structure and ground state.", "The gap of an oxide of Zn, Cd, In or tetravalent Sn in r²SCAN is often half the real one."], "caution": "Some of these results are doubtful; see the notes after them.", "values": {"net_doping_per_cm3": [1e+18, 1e+19, 1e+20, 1e+21], "seebeck_coefficient_microvolt_per_K": {"300 K": [719, 521, 325, 146], "600 K": [800, 602, 404, 210], "900 K": [842, 644, 446, 249]}, "seebeck_coefficient_with_scattering_by_density_of_states_microvolt_per_K": {"300 K": [646, 448, 259, 112], "600 K": [759, 561, 364, 181], "900 K": [810, 612, 414, 222]}, "conductivity_over_relaxation_time_1e18_per_ohm_m_s": {"300 K": [0.015, 0.15, 1.5, 15], "600 K": [0.014, 0.14, 1.4, 14], "900 K": [0.013, 0.13, 1.3, 13]}, "fermi_level_below_the_valence_band_top_eV": {"300 K": [-0.14, -0.08, -0.02, 0.06], "600 K": [-0.35, -0.23, -0.11, 0.03], "900 K": [-0.57, -0.4, -0.22, -0.02]}, "conductivity_mass_in_electron_masses": {"300 K": [1.9, 1.9, 1.9, 1.9], "600 K": [2.0, 2.0, 2.0, 2.0], "900 K": [2.1, 2.1, 2.1, 2.2]}, "seebeck_mass_in_electron_masses": {"300 K": [5.7, 5.7, 5.8, 5.9], "600 K": [5.4, 5.4, 5.4, 5.2], "900 K": [5.0, 5.0, 5.0, 4.9]}, "highest_power_factor_over_relaxation_time_1e10_W_per_m_K2_s": {"300 K": 31, "600 K": 61, "900 K": 81}, "doping_at_that_power_factor_per_cm3": {"300 K": 1e+21, "600 K": 1e+21, "900 K": 1e+21}, "seebeck_coefficient_at_that_power_factor_microvolt_per_K": {"300 K": 146, "600 K": 210, "900 K": 249}, "gap_of_these_bands_eV": 2.2}, "structure": {"cell": {"a": 4.06}, "sites": [["Sr", "1a", 0, 0, 0], ["Sn", "1b", 0.5, 0.5, 0.5], ["O", "3c", 0, 0.5, 0.5]], "relaxed_in": "r²SCAN", "starting_structure": "a calculated one from the Materials Project"}, "ground_state": {"method": "r²SCAN", "program": "dft", "energy_above_hull_meV_per_atom": 35, "magnetic_order": "none"}, "notes_on_the_results": {"notes": ["The bands have a gap of 2.20 eV, against a gap of 2.20 eV without spin–orbit coupling.", "Within 0.3 eV of their top, the valence bands have maxima at R (one valley, shared by 2 bands) and at R (one valley, 0.02 eV lower). Valleys with a barrier of under 15 meV between them count as one.", "The highest power factor is sought among the dopings of 10¹⁷ to 10²¹ per cm³ that give the coefficient the carriers' own sign, and leave the Fermi level within 0.5 eV of the gap. At 300, 600 and 900 K it is still rising at one of those limits.", "The remaining notes are on the crystal's structure and ground state.", "The crystal lies 35 meV per atom above another structure of this formula, a measured one (COD 9014162) in space group Pnma."], "on_the_method": {"known_error": "In our only tests with gaps over 1 eV in r²SCAN, on three oxides and TiCoSb, whose gaps reach 2.2 eV, it fell short of all 14 measured coefficients, typically by a third."}}, "run_times": {"this_property": ["r²SCAN+SOC single point with band energies, 3 runs (5 atoms, 128 k-points): from 8 s (bands at 8 k-points) to 13 s (bands at 95 k-points) on 4 vCPUs (AMD EPYC), summing to 32 s.", "BoltzTraP2, band interpolation and Boltzmann transport (5 atoms, 7 bands, 98 irreducible k-points): 6 s on 4 vCPUs (AMD EPYC).", "BoltzTraP2, band interpolation and search for valleys (5 atoms, 7 bands, 98 irreducible k-points): 3 s on 4 vCPUs (AMD EPYC).", "Together these used 2.7 vCPU-minutes."]}}